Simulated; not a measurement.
{"material": "amorphous SiO₂/largely crystalline HfO₂ with an oxide layer of 75% Lu and 25% Nb", "family": "dipole layers between amorphous silica and largely crystalline hafnia", "design": {"dopant": "Lu", "codopant": "Nb", "share": 25}, "added_cations_1e14_per_cm2": {"Lu": 5.44, "Nb": 1.81}, "method": "Learned potentials made this structure. NEP89 quenched the two films, and PET-MAD relaxed them, and then, with every mass set to 25 u, melted the middle of the stack at 5000 K, held it at 3200 K for 4.5 ps, cooled it to 1400 K in 9 ps and then to 100 K, and relaxed it. r²SCAN at 500 eV (PAW, Γ point, dipole correction) then relaxed it for up to 12 steps, towards 0.12 eV/Å. Atoms tagged 0 stayed where the potentials put them, and those tagged 2 moved as one body. The undoped stacks' and crystalline oxides' values were calculated beforehand in the DFT code, with the same PAW files. A threshold shift is the vacuum step of a blank, which is the same stack with a layer of HfO₂, less this stack's.", "check_against_measurements": "This method missed its check: for six elements, differences between mean shifts were 0.32 V off, where 0.25 was allowed and predicting no change gives 0.44. That supports a large change's direction, and not its size. The other quantities are unchecked. No measured shift was compared for Lu. No measured shift was compared for Nb.", "limits": "There is no silicon channel, gate metal or fixed charge, and the layer was put at the interface by hand. The potentials have no explicit long-range electrostatics. PET-MAD's energies favour large dipoles more than r²SCAN's do, so it probably exaggerates differences between layers. The slab's free faces can set its gap. The melt's height is fixed by an assumed volume for each oxide, which the added thickness mostly repeats.", "note": "This is one small glass. Its step scatters from glass to glass by 0.6 to 1.2 V, depending on the layer, so only the mean of many is a prediction. A state's shares are as the DFT code divides it among the atoms, and another division would give other shares.", "zero_of_the_shifts": "The blank only adds HfO₂ to HfO₂, which should shift nothing, yet its vacuum step lies 0.26 ± 0.05 V from that of the stack with no layer, for an unknown cause. So the zero of these shifts is unsure by about that much, and those from the blank were mostly more negative than the measured ones. This layer's mean shift is negative from the blank and positive from the stack with no layer, so the calculation doesn't show which way it moves a threshold.", "threshold_shift_of_all_cells_V": {"mean": -0.088, "standard_error": 0.078, "cells": 126, "mean_from_the_stack_with_no_layer": 0.186}, "r2SCAN": {"vacuum_step_hafnia_less_silica_eV": -0.845, "slab_gap_eV": 3.493, "highest_filled_state_shares": {"O": 0.95, "Si": 0.0, "Hf": 0.05, "Nb": 0.0, "Lu": 0.0}, "lowest_empty_state_shares": {"O": 0.34, "Si": 0.0, "Hf": 0.1, "Nb": 0.55, "Lu": 0.01}, "threshold_shift_V": 0.391, "largest_force_left_eV_per_angstrom": 0.091, "dopants": {"Lu": {"effective_coordination_number": 5.38, "oxygen_bond_angstrom": 2.223, "share_of_its_oxygens_on_Si": 0.59, "share_of_its_oxygens_on_Hf": 0.52}, "Nb": {"effective_coordination_number": 4.41, "oxygen_bond_angstrom": 1.91, "share_of_its_oxygens_on_Si": 0.1, "share_of_its_oxygens_on_Hf": 0.8}}, "Si_O_Si_bridges": 40, "oxygens_on_one_Si": 16, "O_O_bonds": 0}, "structure_from_the_learned_potentials": {"cell_angstrom": [10.5, 10.5, 30.0], "elements": "O O Si Si Si O O O Si O O Si O O Si O Si O Si Si O O O O O Si O Si O O O O Si O Si Si O O Si O O O O Si O O O O O O Si O O Si O O O O O O Si O Si O Si Si O O O Si Si O O O O O O O Hf O O Hf O Hf O Hf Hf O Hf O Hf Hf O O Hf O O O Hf O O O O O O Hf O O Hf O O Hf O O Hf O Hf O Hf O Hf Hf Hf O Hf O Hf O O O Hf O O O O O O O O O Hf O O Hf O Nb Lu O Lu O O O O Lu O O O Lu O O O O Lu O Lu Nb", "tags": "1110001110011001101110100001111000000010001001111010111100111110101110002211112111212211122112112221222112211121111121111221221112121211221111121111111111111111111111", "positions_angstrom": [[4.626, 9.892, 12.355], [9.928, 0.041, 11.796], [0.6, 6.597, 11.179], [5.177, 0.056, 7.234], [10.236, 8.836, 7.619], [8.065, 0.122, 8.933], [2.648, 3.46, 13.462], [1.724, 10.129, 10.538], [4.871, 9.455, 13.894], [1.141, 4.42, 8.013], [4.697, 5.555, 6.053], [1.704, 2.365, 12.721], [4.06, 4.319, 17.325], [2.021, 5.082, 5.648], [1.091, 3.98, 6.447], [3.015, 5.79, 14.714], [3.182, 7.388, 14.905], [6.965, 6.523, 7.196], [6.73, 10.254, 9.804], [4.842, 5.044, 9.844], [1.196, 6.509, 9.687], [5.476, 10.496, 8.797], [7.991, 6.846, 9.537], [4.266, 1.364, 6.834], [8.49, 2.088, 7.204], [3.159, 6.142, 6.179], [2.283, 10.496, 5.863], [5.006, 0.846, 11.731], [1.518, 6.063, 12.335], [1.737, 2.148, 11.092], [5.32, 6.609, 10.133], [9.384, 10.019, 6.824], [2.674, 8.983, 6.377], [4.204, 9.258, 6.954], [2.622, 1.268, 6.847], [8.585, 3.684, 6.86], [8.774, 4.814, 8.04], [2.877, 6.382, 7.766], [2.409, 1.018, 10.072], [6.706, 0.15, 6.627], [2.934, 7.616, 5.495], [1.292, 8.655, 7.208], [4.788, 0.163, 17.677], [8.154, 0.487, 7.355], [1.854, 2.555, 6.268], [6.747, 8.792, 10.52], [3.227, 4.807, 9.731], [9.223, 5.508, 13.553], [6.305, 9.862, 14.451], [9.471, 7.399, 7.427], [2.559, 0.68, 15.083], [7.084, 4.106, 6.269], [3.783, 10.159, 14.913], [9.175, 6.674, 14.727], [6.517, 0.788, 11.045], [7.291, 6.354, 11.901], [10.009, 3.853, 6.014], [5.543, 4.683, 8.417], [1.718, 8.098, 14.719], [0.282, 8.188, 11.548], [6.777, 7.168, 10.543], [3.429, 7.686, 16.51], [0.194, 9.598, 10.687], [2.164, 1.002, 8.406], [8.558, 5.295, 12.049], [2.068, 5.464, 8.829], [9.289, 8.144, 17.139], [3.949, 1.114, 10.526], [1.9, 0.913, 13.545], [8.352, 6.4, 8.059], [6.032, 5.204, 6.943], [10.206, 9.215, 9.2], [9.302, 3.262, 22.861], [1.796, 10.122, 22.242], [9.382, 1.547, 20.763], [7.665, 2.806, 14.498], [9.755, 5.68, 11.064], [9.578, 3.318, 18.926], [3.238, 8.522, 22.69], [10.475, 6.193, 15.593], [4.432, 1.239, 20.697], [10.037, 0.815, 16.624], [9.88, 8.606, 24.505], [5.817, 3.696, 21.68], [1.826, 1.527, 24.167], [3.007, 1.486, 22.504], [3.546, 3.916, 15.47], [5.018, 5.716, 21.555], [5.258, 1.749, 18.904], [4.056, 3.304, 22.656], [8.613, 1.343, 22.656], [8.68, 0.012, 19.553], [7.722, 6.925, 19.226], [6.737, 4.678, 23.401], [5.868, 10.448, 21.548], [5.091, 1.897, 12.914], [9.692, 6.956, 22.619], [7.139, 7.669, 24.432], [5.864, 6.542, 23.48], [1.288, 0.001, 15.878], [9.807, 10.097, 22.365], [1.431, 3.478, 22.367], [1.907, 8.574, 24.32], [6.682, 1.948, 22.146], [1.585, 3.516, 18.786], [0.553, 6.848, 24.08], [1.65, 6.738, 22.382], [7.766, 6.365, 15.509], [6.115, 7.479, 20.476], [1.581, 4.229, 16.074], [1.819, 4.953, 24.39], [4.247, 8.734, 18.118], [1.775, 1.482, 20.695], [6.365, 8.488, 17.166], [8.591, 4.997, 19.347], [4.917, 6.816, 18.924], [8.646, 5.166, 22.621], [6.283, 2.281, 17.081], [0.459, 2.966, 20.493], [6.864, 0.969, 19.679], [1.098, 6.69, 20.355], [2.95, 5.099, 22.681], [0.438, 3.31, 24.061], [5.198, 9.192, 19.892], [8.309, 8.465, 23.027], [9.822, 1.345, 24.348], [1.454, 9.902, 20.072], [10.153, 5.11, 20.844], [8.308, 0.22, 17.517], [7.306, 10.259, 23.024], [3.759, 5.193, 19.046], [9.843, 5.136, 24.401], [0.069, 0.301, 18.679], [5.323, 8.314, 22.243], [7.604, 4.375, 20.93], [2.656, 8.254, 20.755], [3.868, 6.689, 23.742], [4.234, 10.446, 22.928], [5.104, 3.66, 19.713], [7.376, 6.819, 22.014], [6.98, 3.782, 16.042], [2.354, 9.308, 18.362], [2.52, 5.092, 20.68], [0.614, 10.195, 23.954], [0.105, 8.416, 19.96], [0.402, 4.118, 17.494], [6.506, 0.141, 16.348], [0.218, 2.951, 13.104], [1.005, 4.962, 13.97], [8.072, 3.758, 12.028], [7.633, 9.174, 20.745], [5.469, 4.316, 14.885], [2.117, 6.473, 18.573], [6.041, 3.695, 12.865], [7.576, 5.028, 17.571], [9.273, 8.136, 14.157], [10.218, 5.773, 18.227], [1.121, 7.684, 17.024], [5.321, 4.158, 11.046], [9.463, 0.491, 14.701], [4.436, 7.887, 14.008], [9.925, 2.769, 16.49], [0.25, 9.462, 13.719], [3.12, 1.988, 15.785], [8.94, 1.832, 13.054], [7.74, 7.231, 17.281]]}, "structure_after_r2SCAN": {"cell_angstrom": [10.5, 10.5, 30.0], "elements": "O O Si Si Si O O O Si O O Si O O Si O Si O Si Si O O O O O Si O Si O O O O Si O Si Si O O Si O O O O Si O O O O O O Si O O Si O O O O O O Si O Si O Si Si O O O Si Si O O O O O O O Hf O O Hf O Hf O Hf Hf O Hf O Hf Hf O O Hf O O O Hf O O O O O O Hf O O Hf O O Hf O O Hf O Hf O Hf O Hf Hf Hf O Hf O Hf O O O Hf O O O O O O O O O Hf O O Hf O Nb Lu O Lu O O O O Lu O O O Lu O O O O Lu O Lu Nb", "tags": "1110001110011001101110100001111000000010001001111010111100111110101110002211112111212211122112112221222112211121111121111221221112121211221111121111111111111111111111", "positions_angstrom": [[4.501, 9.762, 12.214], [9.893, -0.019, 11.718], [0.556, 6.536, 11.181], [5.177, 0.056, 7.234], [10.236, 8.836, 7.619], [8.065, 0.122, 8.933], [2.518, 3.364, 13.39], [1.746, 10.06, 10.524], [4.629, 9.211, 13.729], [1.141, 4.42, 8.013], [4.697, 5.555, 6.053], [1.599, 2.261, 12.644], [3.685, 4.155, 17.306], [2.021, 5.082, 5.648], [1.091, 3.98, 6.447], [2.73, 5.624, 14.77], [2.916, 7.228, 14.847], [6.965, 6.523, 7.196], [6.726, 10.236, 9.798], [4.829, 5.024, 9.839], [1.181, 6.485, 9.698], [5.476, 10.496, 8.797], [7.98, 6.847, 9.529], [4.266, 1.364, 6.834], [8.49, 2.088, 7.204], [3.159, 6.142, 6.179], [2.283, 10.496, 5.863], [4.93, 0.747, 11.698], [1.434, 5.996, 12.362], [1.669, 2.087, 11.018], [5.293, 6.594, 10.12], [9.384, 10.019, 6.824], [2.674, 8.983, 6.377], [4.204, 9.258, 6.954], [2.622, 1.268, 6.847], [8.585, 3.684, 6.86], [8.774, 4.814, 8.04], [2.877, 6.382, 7.766], [2.391, 0.968, 10.047], [6.706, 0.15, 6.627], [2.934, 7.616, 5.495], [1.292, 8.655, 7.208], [4.395, -0.092, 17.559], [8.154, 0.487, 7.355], [1.854, 2.555, 6.268], [6.736, 8.775, 10.503], [3.216, 4.793, 9.723], [9.08, 5.337, 13.496], [6.075, 9.462, 14.342], [9.471, 7.399, 7.427], [2.428, 0.567, 14.984], [7.084, 4.106, 6.269], [3.594, 9.975, 14.767], [8.99, 6.511, 14.657], [6.488, 0.735, 11.077], [7.258, 6.32, 11.865], [10.009, 3.853, 6.014], [5.543, 4.683, 8.417], [1.446, 7.941, 14.765], [0.26, 8.138, 11.534], [6.751, 7.152, 10.524], [3.308, 7.563, 16.393], [0.218, 9.544, 10.669], [2.164, 1.002, 8.406], [8.469, 5.202, 11.96], [2.068, 5.464, 8.829], [9.012, 7.937, 17.079], [3.93, 1.092, 10.472], [1.81, 0.808, 13.433], [8.352, 6.4, 8.059], [6.032, 5.204, 6.943], [10.206, 9.215, 9.2], [8.952, 2.966, 22.684], [1.446, 9.827, 22.065], [9.038, 1.263, 20.578], [7.443, 2.557, 14.26], [9.711, 5.619, 11.039], [9.208, 3.076, 18.734], [2.889, 8.227, 22.513], [10.203, 5.927, 15.611], [4.116, 1.066, 20.574], [9.734, 0.715, 16.433], [9.531, 8.311, 24.328], [5.465, 3.393, 21.512], [1.477, 1.232, 23.99], [2.658, 1.191, 22.327], [3.385, 3.774, 15.431], [4.583, 5.371, 21.376], [4.9, 1.508, 18.726], [3.706, 3.009, 22.479], [8.264, 1.048, 22.479], [8.311, -0.194, 19.288], [7.437, 6.648, 19.078], [6.388, 4.383, 23.224], [5.505, 10.221, 21.414], [4.941, 1.774, 12.898], [9.343, 6.661, 22.442], [6.79, 7.374, 24.255], [5.514, 6.247, 23.303], [1.09, 0.023, 15.76], [9.457, 9.802, 22.188], [1.082, 3.183, 22.19], [1.558, 8.279, 24.143], [6.35, 1.66, 21.998], [1.163, 3.16, 18.525], [0.203, 6.553, 23.903], [1.3, 6.443, 22.205], [7.519, 6.344, 15.326], [5.883, 7.343, 20.294], [1.266, 3.809, 15.907], [1.47, 4.658, 24.213], [3.857, 8.501, 18.082], [1.43, 1.204, 20.52], [6.101, 8.312, 17.154], [8.284, 4.759, 19.223], [4.672, 6.636, 18.821], [8.297, 4.871, 22.444], [6.007, 2.011, 16.953], [0.116, 2.691, 20.284], [6.523, 0.74, 19.462], [0.752, 6.382, 20.146], [2.6, 4.804, 22.504], [0.089, 3.015, 23.884], [4.861, 9.033, 19.794], [7.96, 8.17, 22.85], [9.473, 1.05, 24.172], [1.061, 9.635, 19.922], [9.79, 4.792, 20.729], [8.0, 0.054, 17.234], [6.956, 9.964, 22.848], [3.537, 5.014, 19.036], [9.493, 4.841, 24.224], [-0.29, 0.098, 18.49], [4.974, 8.019, 22.066], [7.25, 4.094, 20.751], [2.331, 7.992, 20.564], [3.519, 6.394, 23.565], [3.885, 10.151, 22.751], [4.829, 3.409, 19.539], [7.014, 6.538, 21.837], [6.934, 3.394, 15.958], [1.962, 9.115, 18.21], [2.113, 4.756, 20.475], [0.265, 9.9, 23.778], [-0.224, 8.115, 19.756], [0.034, 3.927, 17.287], [6.104, -0.151, 16.209], [0.092, 2.81, 12.99], [0.815, 4.783, 13.906], [7.964, 3.679, 11.886], [7.318, 8.937, 20.527], [5.36, 4.097, 14.938], [1.943, 6.325, 18.44], [5.926, 3.573, 12.865], [7.451, 4.836, 17.33], [9.21, 7.954, 14.078], [10.061, 5.562, 18.271], [0.807, 7.494, 16.991], [5.304, 4.104, 11.013], [9.276, 0.363, 14.52], [4.048, 7.689, 13.778], [9.337, 2.68, 16.292], [0.117, 9.354, 13.664], [3.122, 1.814, 15.672], [8.797, 1.698, 12.817], [7.453, 7.035, 17.139]]}, "run_times": ["melt and quench of 2 cells with the learned potential PET-MAD, 64 runs (166 atoms): 3,004 to 6,030 s each on 4 vCPUs (AMD EPYC).", "r²SCAN relaxation, 127 runs (166 atoms): 113 to 1,209 s each on 16 vCPUs (AMD EPYC, Intel Xeon).", "HSE06 single point, 4 runs (166 atoms): 428 to 587 s each on 16 vCPUs (AMD EPYC)."]}